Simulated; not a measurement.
{"formula": "CaMgSiO4", "space_group": "Pnma", "property": "formation and cohesive energy", "units": {"formation energy": "eV per atom", "cohesive energy": "eV per atom"}, "notes": ["The measured volume is a single paper's, mostly at room temperature, and other papers' can differ from it by 1 or 2%.", "These energies are for 0 K, without zero-point motion, and without spin–orbit coupling unless their method names it.", "The starting structure is a measured one from the Crystallography Open Database, with 28 atoms in the primitive cell.", "A method without structure_from relaxed the crystal itself. Its time sums all of its runs on this crystal, with any search of magnetic orders. A method with structure_from starts from that ground state, whose runs its time leaves out, and so does one with relaxed_again_from, which then relaxes the crystal by its own method. Runs on elements and free atoms, which many crystals share, are mostly left out too. Machines differ, so like runs' times can differ severalfold. K-points are counted before symmetry."], "calculated": {"the local density approximation": [{"method": "LDA", "program": "our DFT code", "notes": ["Its PAW files were made for PBE, and in tests two programs' LDA formation energies typically differed by 0.01 eV per atom, and by 0.02 in oxides."], "values": {"formation energy": -3.304}, "volume_above_measured_percent": -4.7, "vCPU_hours": 0.18, "longest_run": "Our DFT code, LDA single point (28 atoms, 120 k-points): 35 s on 4 vCPUs (Intel Xeon)"}], "GGAs": [{"method": "BLYP", "program": "our DFT code", "values": {"formation energy": -3.097}, "volume_above_measured_percent": 4.4, "vCPU_hours": 0.18, "longest_run": "Our DFT code, BLYP single point (28 atoms, 120 k-points): 44 s on 4 vCPUs (Intel Xeon)"}, {"method": "PBE", "program": "our DFT code", "values": {"formation energy": -2.953}, "volume_above_measured_percent": 2.3, "vCPU_hours": 0.18, "longest_run": "Our DFT code, PBE single point (28 atoms, 120 k-points): 49 s on 4 vCPUs (Intel Xeon)"}, {"method": "PBEsol", "program": "our DFT code", "values": {"formation energy": -3.031}, "volume_above_measured_percent": -1.1, "vCPU_hours": 0.16, "longest_run": "Our DFT code, PBEsol single point (28 atoms, 120 k-points): 41 s on 4 vCPUs (Intel Xeon)"}, {"method": "revPBE", "program": "our DFT code", "values": {"formation energy": -2.809}, "volume_above_measured_percent": 5.1, "vCPU_hours": 0.2, "longest_run": "Our DFT code, revPBE single point (28 atoms, 120 k-points): 43 s on 4 vCPUs (Intel Xeon)"}, {"method": "RPBE", "program": "our DFT code", "values": {"formation energy": -2.796}, "volume_above_measured_percent": 5.9, "vCPU_hours": 0.29, "longest_run": "Our DFT code, RPBE single point (28 atoms, 120 k-points): 43 s on 4 vCPUs (Intel Xeon)"}], "GGAs with dispersion forces": [{"method": "BEEF-vdW", "program": "VASP 6.6.1", "values": {"formation energy": -3.011}, "volume_above_measured_percent": 3.2}, {"method": "optB86b-vdW", "program": "VASP 6.6.1", "values": {"formation energy": -3.134}, "volume_above_measured_percent": -0.1}, {"method": "optB88-vdW", "program": "VASP 6.6.1", "values": {"formation energy": -3.22}, "volume_above_measured_percent": 0.2}, {"method": "PBE+D3", "program": "our DFT code", "values": {"formation energy": -3.04}, "volume_above_measured_percent": -0.4, "vCPU_hours": 0.17, "longest_run": "Our DFT code, PBE+D3 single point (28 atoms, 120 k-points): 44 s on 4 vCPUs (Intel Xeon)"}, {"method": "rev-vdW-DF2", "program": "VASP 6.6.1", "values": {"formation energy": -3.123}, "volume_above_measured_percent": 0.1}, {"method": "revPBE+D3", "program": "our DFT code", "values": {"formation energy": -2.978}, "volume_above_measured_percent": -0.4, "vCPU_hours": 0.19, "longest_run": "Our DFT code, revPBE+D3 single point (28 atoms, 120 k-points): 40 s on 4 vCPUs (Intel Xeon)"}, {"method": "rVV10", "program": "VASP 6.6.1", "values": {"formation energy": -3.13}, "volume_above_measured_percent": 1.5}, {"method": "vdW-DF-cx", "program": "VASP 6.6.1", "values": {"formation energy": -3.08}, "volume_above_measured_percent": -0.3}, {"method": "vdW-DF2", "program": "VASP 6.6.1", "values": {"formation energy": -3.251}, "volume_above_measured_percent": 4.5}, {"method": "vdW-DF3-opt2", "program": "VASP 6.6.1", "values": {"formation energy": -3.154}, "volume_above_measured_percent": -0.5}], "meta-GGAs": [{"method": "LAK", "program": "VASP 6.6.1", "values": {"formation energy": -3.216}, "volume_above_measured_percent": -0.4}, {"method": "MS2", "program": "VASP 6.6.1", "values": {"formation energy": -3.035}, "volume_above_measured_percent": -0.9}, {"method": "revTPSS", "program": "VASP 6.6.1", "notes": ["In our tests this functional took one or more elements, which it isn't run on, to energies that seem too low by over 0.1 eV per atom. A compound could do the same."], "values": {"formation energy": -3.018}, "volume_above_measured_percent": 0.4}, {"method": "r²SCAN", "program": "our DFT code", "values": {"formation energy": -3.217, "cohesive energy": 6.05}, "volume_above_measured_percent": -0.8, "vCPU_hours": 0.12, "H100_GPU_hours": 0.00076, "longest_run": "Our DFT code, r²SCAN single point (28 atoms, 120 k-points): 42 s on 4 vCPUs (Intel Xeon Platinum 8259CL)"}, {"method": "r²SCAN", "program": "VASP 6.6.1", "values": {"formation energy": -3.226, "cohesive energy": 6.04}, "volume_above_measured_percent": -1.1}, {"method": "r²SCAN+D3", "program": "our DFT code", "values": {"formation energy": -3.262}, "volume_above_measured_percent": -2.0, "vCPU_hours": 0.19, "longest_run": "Our DFT code, r²SCAN+D3 single point (28 atoms, 24 k-points, spin-polarised): 37 s on 4 vCPUs (Intel Xeon)"}, {"method": "r²SCAN+D4", "program": "our DFT code", "values": {"formation energy": -3.255}, "volume_above_measured_percent": -1.6, "vCPU_hours": 0.17, "longest_run": "Our DFT code, r²SCAN+D4 single point (28 atoms, 24 k-points, spin-polarised): 38 s on 4 vCPUs (Intel Xeon)"}, {"method": "r²SCAN+rVV10", "program": "our DFT code", "values": {"formation energy": -3.262, "cohesive energy": 6.15}, "volume_above_measured_percent": -1.7, "vCPU_hours": 0.19, "longest_run": "Our DFT code, r²SCAN+rVV10 single point (28 atoms, 24 k-points, spin-polarised): 38 s on 4 vCPUs (Intel Xeon)"}, {"method": "SCAN", "program": "VASP 6.6.1", "values": {"formation energy": -3.249}, "volume_above_measured_percent": -1.8}], "hybrid functionals": [{"method": "B3LYP", "program": "our DFT code", "values": {"formation energy": -3.241}, "volume_above_measured_percent": 1.4, "vCPU_hours": 0.79, "H100_GPU_hours": 0.00076, "longest_run": "Our DFT code, B3LYP relaxation (28 atoms, 18 k-points, 6 steps): 1.7 min on 16 vCPUs (AMD EPYC)"}, {"method": "HSE06", "program": "our DFT code", "values": {"formation energy": -3.07}, "volume_above_measured_percent": -0.4, "vCPU_hours": 0.41, "H100_GPU_hours": 0.00076, "longest_run": "Our DFT code, r²SCAN single point (28 atoms, 120 k-points): 42 s on 4 vCPUs (Intel Xeon Platinum 8259CL)"}, {"method": "HSE06+D3", "program": "our DFT code", "values": {"formation energy": -3.164}, "volume_above_measured_percent": -3.4, "vCPU_hours": 0.51, "longest_run": "Our DFT code, HSE06+D3 relaxation (28 atoms, 18 k-points, 5 steps): 43 s on 16 vCPUs (AMD EPYC)"}, {"method": "HSEsol", "program": "our DFT code", "values": {"formation energy": -3.151}, "volume_above_measured_percent": -2.8, "vCPU_hours": 2.1, "H100_GPU_hours": 0.00076, "longest_run": "Our DFT code, HSEsol relaxation (28 atoms, 18 k-points, 5 steps): 5.7 min on 16 vCPUs (AMD EPYC)"}, {"method": "PBE0", "program": "our DFT code", "values": {"formation energy": -3.083}, "volume_above_measured_percent": -0.5, "vCPU_hours": 0.46, "H100_GPU_hours": 0.00076, "longest_run": "Our DFT code, r²SCAN single point (28 atoms, 120 k-points): 42 s on 4 vCPUs (Intel Xeon Platinum 8259CL)"}, {"method": "r²SCAN0", "program": "our DFT code", "values": {"formation energy": -3.265}, "volume_above_measured_percent": -2.2, "vCPU_hours": 0.55, "H100_GPU_hours": 0.00076, "longest_run": "Our DFT code, r²SCAN0 relaxation (28 atoms, 18 k-points, 6 steps): 49 s on 16 vCPUs (AMD EPYC)"}, {"method": "r²SCANh", "program": "our DFT code", "values": {"formation energy": -3.238}, "volume_above_measured_percent": -1.4, "vCPU_hours": 0.47, "H100_GPU_hours": 0.00076, "longest_run": "Our DFT code, r²SCAN single point (28 atoms, 120 k-points): 42 s on 4 vCPUs (Intel Xeon Platinum 8259CL)"}]}, "without_a_value": [{"methods": ["AM05 in VASP"], "why": "It ran, and gave no value of this that we count. Its report says: Elemental O couldn't be calculated in AM05, so there is no formation energy."}, {"methods": ["OFR2 in VASP"], "why": "Our set-up doesn't run it."}]}